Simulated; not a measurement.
{"formula": "Pt3Ge4", "space_group": "R-3m", "property": "orbital make-up of the electronic states", "method": {"name": "r²SCAN, with Löwdin's projections of the states", "program": "our DFT code", "known_error": "In our tests on 61 crystals, our DFT code and VASP agreed within 0.05 eV on a centre and 1 point on a share nine times in ten, but another choice of orbitals often changes a share by 10 to 60% of itself, and typically moves a centre by 0.1 eV, or by 0.3 for an early metal's d and 0.7 for a metal's p."}, "notes": ["Our DFT code projects the states on free atoms' orbitals, made orthogonal by Löwdin's method, and our own script averages over energy, so counts and shares are approximate.", "A shell's centre is the mean energy of the middle 80% of its filled states, over all its element's atoms, and its marks are the means around their 10% and 90% points. Its count includes its share of the bonds, so a formally empty shell has one too.", "Energies are from the Fermi level, and states are counted down to −12 eV, or −17 for Ge 4s and Ge 4p. A shell may have gaps between its marks, so its centre is a mean and needn't be a level. Weight in a distant band can pull a mark far out, and the centre too.", "Densities of states are of both spins, and are converged to about 5%, except beside narrow peaks and in dips. Those at the Fermi level are averaged over about 0.1 eV, so beside a steep edge they take in its tail.", "The rest of the states lies in shells that aren't named, such as most elements' outer s, or in no orbital, as between the atoms. Most metals' empty p shells aren't projected on, so their neighbours' counts and shares take in part of that weight.", "These states are calculated without spin–orbit coupling, which would split Pt 5d."], "values": {"filled_shells": {"Pt 5d": {"electrons_per_atom": 8.9, "centre_eV": -4.19, "lower_mark_eV": -6.5, "upper_mark_eV": -2.1}, "Ge 4s": {"electrons_per_atom": 1.5, "centre_eV": -8.83, "lower_mark_eV": -11.6, "upper_mark_eV": -2.1}, "Ge 4p": {"electrons_per_atom": 2.6, "centre_eV": -4.25, "lower_mark_eV": -8.3, "upper_mark_eV": -0.9}}, "states_at_the_fermi_level_per_eV_per_atom": 0.29, "mean_states_per_eV_per_atom_in_ranges_from_the_fermi_level": {"−1.5 to 0 eV": 0.36, "−0.3 to 0 eV": 0.31, "0 to 0.3 eV": 0.28, "0 to 1.5 eV": 0.35}, "shares_at_the_fermi_level_percent": {"Ge 4p": 53, "Pt 5d": 30, "Ge 4s": 11, "the rest": 7}, "states_at_the_fermi_level_per_eV_per_atom_of_its_element": {"Pt 5d": 0.2, "Ge 4s": 0.057, "Ge 4p": 0.26}}, "structure": {"cell": {"a": 3.992, "c": 26.858}, "sites": [["Pt", "3a", 0, 0, 0], ["Pt", "6c", 0, 0, 0.101], ["Ge", "6c", 0, 0, 0.1976], ["Ge", "6c", 0, 0, 0.3805]], "relaxed_in": "r²SCAN", "starting_structure": "a calculated one from the Alexandria database"}, "ground_state": {"method": "r²SCAN", "program": "our DFT code", "energy_above_hull_meV_per_atom": 54, "magnetic_order": "none"}, "notes_on_the_results": {"notes": ["Within 1.5 eV of the Fermi level the density of states, per eV and atom and averaged over about 0.1 eV, is highest (0.51) at the lower end of that range. Within 1.5 eV of the Fermi level it is lowest (0.28) at +0.15 eV."]}, "run_times": {"this_property": ["Our DFT code, r²SCAN single point with density of states (7 atoms, 10×10×10 k-mesh, 19×19×19 k-mesh for the density of states): 27 s on 16 vCPUs (AMD EPYC)."]}}